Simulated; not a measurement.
{"material": "amorphous TeO₂", "defect": "interstitial Li", "method": "These results are calculated by density functional theory, in the hybrid HSE06 unless a key names another functional. The film is modelled by 6 periodic cells, with no surface, which were chosen from 8 for a low energy and a wide gap. First the learned potential PET-MAD-S 1.6 quenched them from the melt at about 50 K/ps, with springs to keep hot anions from pairing. r²SCAN then aged each by keeping whichever of over 100 local disturbances lowered it, and r²SCAN+rVV10 relaxed it to zero stress. Plain r²SCAN then relaxed its atoms once more. Each site is a random hollow of a cell. The film only relaxes about the defect, and isn't melted or annealed with it, so an impurity that was there during growth may be bonded otherwise. The search can move the defect by a bond or more, and to another place at each charge. Our plane-wave PAW DFT code relaxed each charge at fixed volume and spin, first in r²SCAN (500 eV) from distorted starts and from the neighbouring charges' structures, and then in HSE06 (450 eV) from the best of those, at Γ. Spin–orbit coupling and zero-point motion are left out. Charged cells have Kumagai and Oba's correction, and vertical levels that of Gake et al., both in our own code, with the film's dielectric constants from perturbation theory in r²SCAN, at Γ in one to three of its cells.", "known_error": "In our tests, mostly on vacancies, H and main-group guests in oxides and nitrides, a site's thermodynamic level in HSE06 moved by 0.05 eV in VASP at the same structures (root mean square), by 0.2 in a cell four times as large, and by 0.2 with 60% more starts, which moved a mean of six sites by 0.1. Most hardly moved, and a few by 1 eV or more. Those starts moved HSE06's vertical levels by 0.4 eV, and formation energies in both HSE06 and r²SCAN by 0.2, apart from two sites in Si₃N₄. Where we compared them, HSE06's gaps of such cells lay from about 1.5 eV under measured ones (SiO₂ and AlN) to about 1 over (Nb₂O₅), so whether a level near an edge is in a real film's gap isn't settled.", "check_against_measurements": "In HSE06, eleven vertical levels in amorphous oxides were 0.9 eV from measured absorption, photoemission and detrapping energies (root mean square), which misses our bar of 0.6, though an absorption also has the attraction that these leave out. The error in a change was 1.2 eV, against 2.1 for predicting none. HSE06's thermodynamic levels in two silicate glasses failed against redox potentials in melts: under 80% of pairs were in order, and changes were worse than predicting none. A melt compensates each charge and these cells don't, and the errors follow the defect's charge, by about 1 eV for each unit.", "definitions": "A level is the Fermi level at which two relaxed charges are equal in energy, whatever barrier lies between them. A vertical level keeps the atoms of its first charge, and has no attraction between electron and hole. Each method's edges are its own highest filled and lowest empty levels of the same cell with nothing added. They can be tail states, and they and the film's own traps can lie on the miscoordinated atoms that a fast quench leaves. U is the level at which a charge gains an electron less that at which it loses one. It is given only at sites where every carrier is on or beside the defect, and the spin on the Li changes in both steps with no bond between anions made or broken, so its mean needn't be the difference of the mean levels. A carrier counts as spread if under about half of it lies in a sphere of 15 atoms' volume. So small a cell can't hold a shallow, hydrogen-like state. A state with no unpaired electron is spin-restricted. Each method has its own state of each charge, which is the lowest that it found, except that one with a spread carrier has to be 0.7 eV lower to count, and one with a carrier trapped elsewhere 0.5 eV. Charges that weren't tried can be lower, as the film itself can trap further carriers. A bond is any contact within 0.45 Å of the covalent radii's sum that no third atom bridges at over 80°. Formation energies have the Fermi level at the method's own valence edge, and exchange atoms with bcc Li. They leave out what the glass itself gained, where undoing the defect shows a gain. If the Li held all the change, its formal valence would be the charge. An atom's spin or share is that in its Voronoi cell.", "charges_tried": ["+1", "0"], "site": "4 of 6", "place_angstrom": [12.19, 8.55, 3.76], "the_host_cells_atoms_by_number_of_bonds_in_r2scan": {"O": {"1": 3, "2": 59, "3": 6}, "Te": {"3": 8, "4": 15, "5": 11}}, "structure_before_relaxing_made_from_the_r2scan_host": {"lattice_angstrom": [[12.537, -0.058, 0.458], [-0.056, 11.544, 0.26], [0.458, 0.265, 11.559]], "positions_angstrom": {"O1": [10.78, 6.25, 7.0], "O2": [3.38, 7.62, 10.24], "O3": [12.35, 3.47, 6.59], "O4": [8.45, 5.75, 5.36], "O5": [10.99, 3.39, 11.59], "O6": [0.16, 9.71, 6.45], "O7": [2.92, 10.2, 11.82], "O8": [7.01, 1.0, 10.24], "O9": [11.35, 1.76, 4.79], "O10": [3.28, 4.28, 3.96], "O11": [6.28, 2.68, 6.14], "O12": [9.64, 2.76, 2.69], "O13": [7.9, 2.53, 0.79], "O14": [8.27, 0.73, 6.98], "O15": [9.73, 3.59, 6.33], "O16": [2.31, -0.44, 7.22], "O17": [4.28, 2.74, 9.45], "O18": [11.48, 2.67, 8.94], "O19": [4.43, 6.4, 12.42], "O20": [1.34, 10.95, 2.54], "O21": [1.52, 6.46, 3.62], "O22": [1.85, 5.16, 6.07], "O23": [5.46, 1.57, 0.75], "O24": [4.84, 11.61, 3.21], "O25": [7.72, 4.66, 2.72], "O26": [6.37, 2.29, 3.36], "O27": [4.58, 11.33, 9.63], "O28": [5.67, 8.5, 7.51], "O29": [2.14, 4.3, 10.76], "O30": [10.29, 7.3, 3.62], "O31": [10.35, 7.36, 0.86], "O32": [10.05, 8.6, 7.93], "O33": [11.82, 0.86, 2.49], "O34": [3.6, 8.21, 2.86], "O35": [6.98, 10.05, 10.44], "O36": [2.9, 8.18, 7.57], "O37": [4.67, 8.63, 0.32], "O38": [9.63, 0.25, 1.19], "O39": [6.56, 9.25, 3.88], "O40": [3.01, 2.3, 0.75], "O41": [5.58, 5.67, 7.06], "O42": [5.93, 11.35, 5.8], "O43": [8.91, 8.07, 10.22], "O44": [6.93, 10.94, 1.59], "O45": [7.34, 8.33, 0.96], "O46": [5.19, 3.94, 1.49], "O47": [10.16, 10.73, 6.66], "O48": [1.02, 9.2, 9.26], "O49": [8.82, 2.9, 9.76], "O50": [11.47, 10.47, 4.43], "O51": [7.74, 7.01, 8.02], "O52": [1.34, 2.24, 2.89], "O53": [12.22, 9.39, 1.2], "O54": [3.96, 9.32, 5.34], "O55": [3.1, 5.12, 8.42], "O56": [9.08, 9.53, 2.62], "O57": [1.91, 1.06, 9.57], "O58": [4.04, 6.66, 5.15], "O59": [2.25, 2.69, 7.28], "O60": [9.95, 11.22, 9.35], "O61": [6.67, 5.86, 0.29], "O62": [8.89, 8.91, 5.25], "O63": [5.78, 4.79, 4.5], "O64": [1.53, 4.6, 1.81], "O65": [11.48, 7.15, 9.66], "O66": [12.71, 0.88, 6.87], "O67": [0.73, 7.44, 10.99], "O68": [10.93, 4.95, 2.21], "Te69": [3.86, 4.52, 10.01], "Te70": [11.04, 2.03, 6.73], "Te71": [0.45, 0.61, 3.63], "Te72": [7.11, 2.78, 10.92], "Te73": [6.55, 11.16, 3.78], "Te74": [8.9, 10.4, 8.1], "Te75": [4.1, 9.6, 7.18], "Te76": [10.44, 2.04, 10.33], "Te77": [5.58, 5.74, 1.83], "Te78": [5.58, 11.17, 11.2], "Te79": [6.41, 1.03, 6.96], "Te80": [9.97, 0.86, 2.95], "Te81": [11.49, 6.75, 2.25], "Te82": [1.1, 4.16, 7.5], "Te83": [0.91, 10.87, 0.69], "Te84": [8.3, 8.12, 3.68], "Te85": [2.99, 7.88, 0.73], "Te86": [4.61, 2.18, 2.3], "Te87": [9.21, 4.03, 1.27], "Te88": [3.28, 1.3, 8.41], "Te89": [4.22, 4.83, 5.76], "Te90": [11.85, 8.58, 10.97], "Te91": [7.32, 3.64, 4.33], "Te92": [8.41, 10.08, 0.89], "Te93": [2.71, 7.94, 4.46], "Te94": [1.26, 2.94, 0.89], "Te95": [0.41, 11.0, 7.84], "Te96": [10.24, 5.22, 5.53], "Te97": [9.75, 6.88, 8.78], "Te98": [1.85, 7.46, 9.15], "Te99": [1.41, 4.57, 3.79], "Te100": [6.65, 7.13, 6.54], "Te101": [11.05, 9.24, 5.81], "Te102": [7.05, 8.03, 10.84], "Li103": [12.19, 8.55, 3.76]}}, "gap_in_hse06_ev": 3.91, "gap_in_r2scan_ev": 3.1, "levels": [{"charges": "+1/0", "above_valence_edge_in_hse06_ev": 2.41, "below_conduction_edge_in_hse06_ev": 1.5, "above_valence_edge_in_r2scan_ev": 1.83, "notes_on_hse06": ["Here a carrier lies mainly on the film's atoms beyond the defect's first neighbours at charge 0, in a trap that the film has anyway or that the defect made."]}], "states_in_hse06": [{"charge": "+1", "unpaired_electrons": 0, "lowest_of_the_charges_tried_at_fermi_levels": "below 2.41 eV", "formation_energy_in_r2scan_ev": -4.21, "correction_included_in_hse06_ev": 0.1, "bonds_of_the_added_Li": "O at 1.87, O at 1.89, O at 1.98, O at 2.08 Å", "unpaired_electrons_tried_in_either_method": [0], "starts": {"HSE06": 1, "r²SCAN": 7}, "largest_force_ev_per_angstrom": 0.042, "relaxed_positions_of_atoms_that_moved_over_0.15_angstrom": {"O4": [8.56, 5.89, 5.27], "O27": [4.64, 11.17, 9.57], "O30": [10.56, 7.55, 3.48], "O31": [10.43, 7.24, 0.81], "O53": [12.2, 9.42, 1.35], "O68": [10.8, 4.95, 2.32], "Te81": [11.58, 6.63, 2.18], "Li103": [11.08, 9.47, 2.87]}}, {"charge": "0", "unpaired_electrons": 1, "carriers": "some trapped elsewhere in the film", "lowest_of_the_charges_tried_at_fermi_levels": "above 2.41 eV", "formation_energy_in_r2scan_ev": -2.38, "bonds_of_the_added_Li": "O at 1.90, O at 1.91, O at 1.97, O at 2.02 Å", "atoms_with_most_spin": [{"atom": "Te73", "spin": 0.66, "from_the_added_atom_angstrom": 5.6, "bonds": "O at 1.94, O at 2.01, O at 2.29 Å"}], "other_minima": [{"uncorrected_energy_over_this_in_hse06_ev": 0.73, "unpaired_electrons": 1}], "unpaired_electrons_tried_in_either_method": [1], "starts": {"HSE06": 2, "r²SCAN": 23}, "largest_force_ev_per_angstrom": 0.043, "relaxed_positions_of_atoms_that_moved_over_0.15_angstrom": {"O2": [3.45, 7.8, 10.1], "O4": [8.68, 5.98, 5.2], "O9": [11.22, 1.7, 4.82], "O10": [3.28, 4.17, 4.08], "O11": [6.2, 2.56, 6.0], "O16": [2.23, -0.18, 7.23], "O19": [4.5, 6.48, 12.25], "O24": [4.48, 11.67, 2.93], "O26": [6.42, 2.1, 3.28], "O27": [4.77, 11.23, 9.48], "O29": [2.25, 4.24, 10.91], "O30": [11.19, 7.53, 3.48], "O31": [10.6, 7.22, 0.83], "O33": [11.66, 0.77, 2.56], "O36": [3.01, 8.21, 7.43], "O38": [9.45, 0.29, 1.29], "O39": [6.86, 8.31, 3.78], "O40": [2.92, 2.0, 0.89], "O42": [5.69, 11.3, 6.47], "O44": [6.9, 10.8, 1.9], "O46": [5.15, 3.93, 1.32], "O48": [1.06, 9.29, 9.12], "O52": [1.18, 2.22, 2.97], "O54": [4.19, 9.33, 5.31], "O55": [2.96, 5.11, 8.47], "O56": [9.25, 9.41, 2.55], "O62": [9.14, 8.73, 5.1], "O64": [1.66, 4.49, 1.91], "O66": [12.56, 0.93, 6.9], "O67": [0.91, 7.55, 10.89], "O68": [10.78, 4.95, 2.41], "Te73": [5.71, 10.25, 3.43], "Te75": [4.29, 9.71, 7.16], "Te79": [6.37, 1.17, 7.24], "Te80": [9.83, 0.89, 3.03], "Te81": [11.82, 6.48, 2.1], "Te84": [8.62, 7.76, 3.57], "Te85": [3.05, 7.92, 0.53], "Te88": [3.16, 1.34, 8.33], "Te91": [7.24, 3.44, 4.3], "Te98": [1.95, 7.6, 8.94], "Li103": [11.25, 9.38, 2.81]}}]}